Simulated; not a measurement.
{"formula": "LaPdGaGe2", "space_group": "I-4m2", "property": "Bader charges", "method": {"name": "r²SCAN, with Bader's analysis of the density", "program": "our DFT code", "known_error": "In our tests on over 100 crystals, our DFT code's and VASP's mean charges of an element differed by 0.01 e in the median, and by about 0.3 e at most, in perchlorates, where our DFT code's match a calculation with all the electrons."}, "notes": ["A Bader charge is not an oxidation state: in a salt it's usually smaller, and in an alloy it also counts how the atoms share the space.", "Our own script averages the atoms' charges, and gives any maximum of the density on a bond between two like atoms of a non-metal or metalloid to those atoms.", "Electrons between the atoms, as in an electride, count as an atom's unless the density has a maximum there."], "values": {"mean_charges_e": {"La": 1.53, "Pd": -0.69, "Ga": 0.09, "Ge": -0.46}, "mean_basin_volumes_Å3": {"La": 22.4, "Pd": 20.4, "Ga": 16.8, "Ge": 19.9}}, "structure": {"cell": {"a": 4.398, "c": 10.295}, "sites": [["La", "2a", 0, 0, 0], ["Pd", "2c", 0, 0.5, 0.25], ["Ga", "2d", 0, 0.5, 0.75], ["Ge", "4e", 0, 0, 0.3788]], "relaxed_in": "r²SCAN", "starting_structure": "a calculated one from the Alexandria database"}, "ground_state": {"method": "r²SCAN", "program": "our DFT code", "energy_above_hull_meV_per_atom": 55, "magnetic_order": "none"}, "run_times": {"this_property": ["Our DFT code, r²SCAN single point with Bader charges (5 atoms, 864 k-points): 25 s on 4 vCPUs (Intel Xeon)."]}}